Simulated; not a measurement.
{"formula": "VBO3", "space_group": "R-3c", "property": "electronic permittivity and Born charges", "method": {"name": "HSE06 perturbation theory, with the ions held, on the structure from r²SCAN+U (U = 1 eV on V), in its magnetic order", "program": "dft", "known_error": "In our tests of HSE06 on 15 magnetic insulators, beside four in which it gave no value or didn't finish, the electronic permittivity was typically 6% from the measured one, and no crystal's mean error was much over 10%, except in two compounds of Eu, whose values were 20 and 51% too high."}, "notes": ["The indices and the reflectance, at normal incidence, hold well below the gap and above the vibrations, and the polarisability is by Clausius and Mossotti's relation. A single permittivity is a mean over directions, and the single index and the reflectance follow from the mean electronic permittivity. The principal indices are listed lowest first, and the birefringence is their spread.", "Tensors have x along a and y in the plane of a and b, and a Born tensor is that of the atom at its site's listed position, with a row for each direction of the field.", "The structure's stability wasn't tested in HSE06.", "The remaining notes are on the crystal's structure and ground state.", "The measured crystal that matches it was made under high pressure, and may be only metastable at normal pressure.", "In our tests on oxides, the gap in r²SCAN with a U missed measured ones by 0.5 eV on average, and was about as often too wide as too narrow.", "r²SCAN+U can choose the wrong magnetic order, or give one to a crystal that really has none."], "caution": "Some of these results are doubtful; see the notes after them.", "values": {"electronic_permittivity": 4.05, "refractive_index": 2.01, "principal_refractive_indices": [1.953, 2.04, 2.04], "birefringence": 0.087, "reflectance_below_the_gap": 0.113, "electronic_polarisability_Å3_per_formula_unit": 5.41, "electronic_permittivity_tensor": [[4.16, 0, 0], [0, 4.16, 0], [0, 0, 3.81]], "born_charges_e": [{"site": "V", "mean": 3.67, "tensor": [[3.59, -0.01, 0], [0.01, 3.59, 0], [0, 0, 3.83]]}, {"site": "B", "mean": 2.38, "tensor": [[3.06, 0, 0], [0, 3.06, 0], [0, 0, 1.03]]}, {"site": "O", "mean": -2.02, "tensor": [[-2.57, 0, 0], [0, -1.86, -0.68], [0, -0.64, -1.62]]}]}, "structure": {"cell": {"a": 4.628, "c": 14.55}, "sites": [["V", "6b", 0, 0, 0], ["B", "6a", 0, 0, 0.25], ["O", "18e", 0.2976, 0, 0.25]], "relaxed_in": "r²SCAN+U (U = 1 eV on V)", "starting_structure": "a measured one from the Crystallography Open Database"}, "ground_state": {"method": "r²SCAN+U", "program": "dft", "energy_above_hull_meV_per_atom": 0, "magnetic_order": "ferromagnetic"}, "notes_on_the_results": {"notes": ["Where the gap without exact exchange is narrow or closed, as it is here, HSE06's electronic permittivity can be far off."]}, "run_times": {"this_property": ["HSE06 single point (10 atoms, 108 k-points, spin-polarised): 38 s on 16 vCPUs (AMD EPYC).", "HSE06 DFPT permittivity and Born charges with their ground state (10 atoms, 108 k-points, spin-polarised): 4.3 min on 16 vCPUs (Intel Xeon).", "Together these used 79 vCPU-minutes."]}}